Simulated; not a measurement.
{"title": "The binding of Ni–Cl pairs in Cu", "host": {"structure": "face-centred cubic", "space_group": "Fm-3m (225)", "sites_in_the_supercell": 108, "its_shortest_side_Å": 10.7}, "method": "Plane-wave PAW DFT in VASP 6.6.1, at 0 K and with no zero-point energy, in one periodic supercell of the ideal crystal. The learned potential PET-MAD proposed starts, and r²SCAN relaxed them. PBEsol and RPBE are single points on those structures, scaled to each one's own volume, and might themselves prefer others. All three share r²SCAN's corrections for a denser k-mesh and for elastic images. Relaxations were at a fixed lattice, at 420 eV on a 2×2×2 shifted mesh. The pairs' began shaken, and any symmetry that they nearly ended with was then made exact. The guests' values are from final single points at 500 eV, on a 4×4×4 shifted mesh, with Gaussian smearing of 0.2 eV extrapolated to none. The denser mesh is 6×6×6 shifted, with r²SCAN's density held, so VASP warns of its stress and forces, which aren't used. The potential relaxed 16 placings of the pair, and r²SCAN 3 of those: the nearest few, and the potential's lowest. So a lower form, or a bound one further apart, can have been missed. Sites are compared without the correction for images, with a replaced atom going to the bulk. Alone, Ni was relaxed with spin. No lone moment over 0.15 μB lasted, so the pairs were first relaxed without spin, and their final points started with moments of one sign. A run with spin began with a few cycles of PBEsol+U, which aren't meant to converge, so that its moments started full. No value has a U.", "definitions": "A binding energy is the total energy of the two lone guests' cells, less that of the pair's cell and the perfect one, so it's positive where they attract. It's corrected for each cell's elastic energy with its periodic images, by point dipoles in an anisotropic continuum, from r²SCAN's stresses and stiffness in all three methods. Each guest is on the site that r²SCAN found lowest for it alone, of those listed as tried, and may shift in a pair. Only the lowest place of each sort is given, and another, such as a second kind of void, can lie within 0.03 eV. The host lacks only the atoms that the guests replace. No further vacancy, antisite or third guest takes part, and nothing precipitates, though any of those may lie far lower. Spins are collinear, with no spin–orbit coupling. A relaxation volume is that by which the free crystal would swell, and a moment is that in the atom's own sphere. A guest's neighbours are the host's atoms up to 0.35 Å beyond its nearest. A lone guest's offset of under 0.1 Å from its site may only be left from a shaken start.", "lab_check": "Pairs of two substitutional guests narrowly missed one of our marks against measurements. For five first-neighbour pairs of In in Cu and Ag, measured by perturbed angular correlation (tabulated by Baumvol et al., Phys. Rev. B 22, 5115), r²SCAN's mean error is 0.032 eV, or 29% of their mean binding, where the mark was 30%. But its mean error in their differences is 78% of the mean difference, where the mark was 70%. The sign is right in those five, and in five of six others of In in Ag (measured by Sternik and Królas). The sixth, In–Mn, attracts in the lab, while r²SCAN finds next to no binding. No other host, and no non-metal guest, was checked.", "known_errors": "The cell's size is probably the largest error. Going from 108 to 256 atoms moved r²SCAN's binding energy of the closest pair by 0.004 eV (2%) for Al–Al in Cu and 0.005 (10%) for Cu–Cu in Al, but by 0.08 (48%) for Ti–O in Al, whose greatest fell by 0.06 (60%). So one of under about 0.1 eV may be the cell's, even where the methods agree. Relaxing at the coarser settings can leave 0.02 eV, which is 20% of a weak binding of 0.1 eV. In five cases, denser meshes moved r²SCAN's by up to 0.024 eV (at most 14% of a case's largest), and the other two methods', with the shared correction, by up to 0.04 (at most 42%). In two, a higher cutoff with harder datasets moved them by up to 0.008 eV (5%). Those tests moved a lone guest's relaxation volume by up to 1.3 Å³ (20%). A harder search with the same potential, from another seed, found no lower pair in 6 of 6 cases. All these tests were in Al or Cu, but for one of the self-consistent mesh in Mo. Halving the smearing moves a binding energy by 0.005 eV on average (5% of a weak one), and by up to 0.025. No second code has repeated these values.", "host's_volume_per_atom_Å³": {"r²SCAN": 11.39, "PBEsol": 11.31, "RPBE": 12.41}, "lone_guests_in_r²SCAN": {"Ni": {"site": "in place of Cu", "neighbours_Å": "12 Cu at 2.52", "off_its_site_Å": 0.0, "Bader_charge": -0.06, "moment_μB": 0.0, "relaxation_volume_Å³": -1.1, "principal_elastic_dipoles_eV": [-1.1, -1.1, -1.1]}, "Cl": {"site": "in place of Cu", "other_sites_tried_eV_above_it": {"between the sites": 2.42}, "neighbours_Å": "2 Cu at 2.59, 3 Cu at 2.60, 2 Cu at 2.62, 2 Cu at 2.63, 1 Cu at 2.64, 2 Cu at 2.65", "off_its_site_Å": 0.04, "Bader_charge": -0.61, "relaxation_volume_Å³": 8.8, "principal_elastic_dipoles_eV": [8.9, 9.0, 9.0]}}, "pairs": [{"distance_Å": 2.24, "binding_energy_eV": {"r²SCAN": 0.026, "PBEsol": 0.027, "RPBE": -0.009}, "of_which_the_corrections_eV": {"for_images": -0.004, "to_the_densest_mesh": -0.009}, "r²SCAN": {"their_sites'_distance_Å": 2.53, "shared_neighbours": 4, "change_in_relaxation_volume_Å³": 0.0, "host's_largest_move_Å": 0.11, "Ni": {"neighbours_Å": "1 Cu at 2.46, 4 Cu at 2.51, 2 Cu at 2.54, 4 Cu at 2.63", "off_its_site_Å": 0.07, "Bader_charge": 0.03, "moment_μB": 0.0}, "Cl": {"neighbours_Å": "4 Cu at 2.49, 2 Cu at 2.63, 4 Cu at 2.79", "off_its_site_Å": 0.35, "Bader_charge": -0.6, "moment_μB": 0.0}}}, {"distance_Å": 3.72, "binding_energy_eV": {"r²SCAN": -0.014, "PBEsol": -0.016, "RPBE": -0.021}, "of_which_the_corrections_eV": {"for_images": -0.004, "to_the_densest_mesh": -0.013}, "r²SCAN": {"their_sites'_distance_Å": 3.57, "shared_neighbours": 4, "change_in_relaxation_volume_Å³": 0.0, "host's_largest_move_Å": 0.1, "Ni": {"neighbours_Å": "4 Cu at 2.50, 8 Cu at 2.53", "off_its_site_Å": 0.04, "Bader_charge": -0.08, "moment_μB": 0.0}, "Cl": {"neighbours_Å": "4 Cu at 2.55, 4 Cu at 2.62, 4 Cu at 2.69", "off_its_site_Å": 0.12, "Bader_charge": -0.61, "moment_μB": 0.0}}}, {"distance_Å": 4.41, "binding_energy_eV": {"r²SCAN": 0.014, "PBEsol": 0.014, "RPBE": 0.009}, "of_which_the_corrections_eV": {"for_images": -0.004, "to_the_densest_mesh": -0.011}, "r²SCAN": {"their_sites'_distance_Å": 4.37, "shared_neighbours": 2, "change_in_relaxation_volume_Å³": 0.0, "host's_largest_move_Å": 0.1, "Ni": {"neighbours_Å": "2 Cu at 2.48, 4 Cu at 2.51, 4 Cu at 2.52, 2 Cu at 2.53", "off_its_site_Å": 0.01, "Bader_charge": -0.06, "moment_μB": 0.0}, "Cl": {"neighbours_Å": "4 Cu at 2.60, 3 Cu at 2.61, 1 Cu at 2.62, 4 Cu at 2.64", "off_its_site_Å": 0.03, "Bader_charge": -0.61, "moment_μB": 0.0}}}], "greatest_binding_energy_of_these_eV": {"r²SCAN": 0.026, "PBEsol": 0.027, "RPBE": 0.009}, "the_methods'_agreement": {"the_closest_form": "attracts in r²SCAN and PBEsol; is within 0.02 eV of no binding in RPBE", "each_method's_lowest_form": "attracts in r²SCAN and PBEsol; is within 0.02 eV of no binding in RPBE", "methods_that_prefer_another_form_than_r²SCAN's_by_over_0.02_eV": "none"}, "pairing_constant": {"about": "The number of pairs over the product of the lone guests' numbers, all three counted per host atom, in a dilute solution at equilibrium. It's summed over the listed forms that bind, each by its number of orientations, and has no vibrational or magnetic entropy, so it's good only to an order of magnitude at best. It's less sure where a lone guest rattles on its site, as F does in Cu, whose 24 orientations could as well count as one. The guests may not move fast enough to reach it.", "log10_at_100_°C": {"r²SCAN": 1.8, "PBEsol": 1.8, "RPBE": 1.5}, "log10_at_400_°C": {"r²SCAN": 1.7, "PBEsol": 1.7, "RPBE": 1.4}}, "atoms_near_r²SCAN's_lowest_pair_Å": "Ni 0.00 0.00 0.00; Cl 1.59 -1.59 0.00; Cu -1.74 1.74 0.00; Cu 1.84 0.03 1.87; Cu 1.84 0.03 -1.87; Cu -0.03 -1.84 1.87; Cu -0.03 -1.84 -1.87; Cu -1.75 -0.04 1.79; Cu 0.04 1.75 1.79; Cu -1.75 -0.04 -1.79; Cu 0.04 1.75 -1.79; Cu 1.83 1.76 0.00; Cu -1.76 -1.83 0.00; Cu 3.69 0.00 0.00; Cu 0.00 -3.69 0.00; Cu 1.84 -3.67 1.83; Cu 1.84 -3.67 -1.83; Cu 3.67 -1.84 1.83; Cu 3.67 -1.84 -1.83; Cu 3.66 -3.66 0.00", "run_times": ["a reference's energy against its size, by r²SCAN in VASP (1 atoms): 138 s on 32 vCPUs (AMD EPYC).", "a reference's energy against its size, by PBEsol in VASP (1 atoms): 50 s on 32 vCPUs (AMD EPYC).", "a reference's energy against its size, by RPBE in VASP (1 atoms): 55 s on 32 vCPUs (AMD EPYC).", "a relaxation by r²SCAN at the quick settings, in VASP, 10 runs (108 to 109 atoms): 539 to 4,954 s each on 32 vCPUs (AMD EPYC, Intel Xeon).", "the strained host, for its stiffness, by r²SCAN in VASP, 6 runs (1 atoms): 391 to 592 s each on 32 vCPUs (AMD EPYC).", "tests of the perfect cell for a distortion and a moment, by r²SCAN in VASP (108 atoms): 4,659 s on 32 vCPUs (AMD EPYC).", "a single point by r²SCAN at the final settings, and on a denser mesh with its density held, in VASP, 8 runs (108 to 109 atoms): 1,331 to 21,360 s each on 32 vCPUs (AMD EPYC, Intel Xeon).", "a search with the learned potential PET-MAD, 5 runs: 39 to 217 s each on 8 vCPUs (AMD EPYC, Intel Xeon).", "a single point by PBEsol at the final settings, in VASP, 6 runs (108 atoms): 366 to 2,484 s each on 32 vCPUs (AMD EPYC, Intel Xeon).", "a single point by RPBE at the final settings, in VASP, 6 runs (108 atoms): 449 to 3,445 s each on 32 vCPUs (AMD EPYC, Intel Xeon)."]}